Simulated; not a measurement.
{"formula": "U2Pt2In", "space_group": "P4/mbm", "property": "altermagnetism and spin splitting", "method": {"name": "r²SCAN", "program": "dft", "known_error": "Its classing of a given order agreed with a second analysis for all 137 antiferromagnets in our tests, so it is as sure as the calculated order and structure."}, "notes": ["These values belong to the calculated collinear order, which may well not be the real one, and another order would have others.", "The values leave out spin–orbit coupling.", "The remaining notes are on the crystal's structure and ground state.", "A partly filled 5f shell has several states in r²SCAN, and a calculation can end in one that is up to 0.1 eV per atom above the lowest, with another gap and another ranking of the magnetic orders. In our tests, r²SCAN's volumes for metals with moments on uranium ran from 4% too small to 7% too large.", "The moments on uranium are the spins alone, without the orbital moment, which opposes the spin and is usually as large or larger. The real moments on uranium, and their order, may be quite different, and in many such metals they vanish.", "DFT can miss strong correlation in the 5f bands of uranium, so the real states at the Fermi level may be quite different.", "r²SCAN can give a metal moments that are too large, or that the real one lacks, and can choose the wrong order."], "caution": "The crystal's structure or ground state is in some doubt; see the notes after the results.", "values": {"is_altermagnet": false, "largest_spin_moment_within_a_sphere_μB": 2.17, "best_other_order_less_best_altermagnet_meV_per_magnetic_atom": -13}, "structure": {"cell": {"a": 7.787, "c": 3.73}, "sites": [["U", "4g", 0.172, 0.672, 0], ["Pt", "4h", 0.3688, 0.8688, 0.5], ["In", "2b", 0, 0, 0.5]], "relaxed_in": "r²SCAN", "starting_structure": "a calculated one from the Materials Project"}, "ground_state": {"method": "r²SCAN", "program": "dft", "energy_above_hull_meV_per_atom": 0, "magnetic_order": "antiferromagnetic", "kind_of_order_is_decided_in_this_method": false}, "notes_on_the_results": {"notes": ["In the calculated order, spins are opposed in all of the U–U pairs at 3.73 Å and in all at 3.79 Å. The real crystal's pattern can be another.", "It isn't an altermagnet, since a translation takes one spin's atoms to the other's, which makes the two spins' bands the same at every k-point. Of the orders that were searched, the best altermagnet lies 13 meV per U higher. That compares the best order of each sort on the structure and k-points of the search's rougher runs, and so leaves out what each gains by relaxing.", "The remaining notes are on the crystal's structure and ground state.", "The crystal's relaxation began in space group P4_2/mnm with 20 atoms in the primitive cell, and ended within 0.03 Å of the higher symmetry of space group P4/mbm.", "The magnetic order is undecided, since the lowest states are too close to rank with confidence.", "In its magnetic order, a distortion shifts atoms by up to 0.01 Å, which is averaged out in the structure that is given."]}}